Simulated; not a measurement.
{"formula": "UNb2O7", "space_group": "Cmcm", "property": "relaxed structure and formation energy", "method": {"name": "r²SCAN+U (U = 1 eV on uranium)", "program": "dft", "known_error": "On oxides and halides of Ce and uranium in our tests, it missed measured formation enthalpies by 0.04 eV per atom on average."}, "notes": ["A learned potential took the relaxation's first steps, and DFT finished it. No distortion of lower symmetry was looked for, except any that an order of spins or orbitals brings, so the crystal may be unstable against one.", "The values with spin–orbit coupling rest on a further run, with no atom moved and the spins started along c. All the others leave it out.", "The hull is built from a list of measured and predicted phases of these elements, in the same method. Most of those were relaxed by a learned potential and then loosely by DFT, which in a few left the potential's cell as it was.", "The energies of the metals with a U, and of O₂, F₂ and Cl₂, each have a shift that is fitted to measured formation enthalpies.", "A label such as Nb1 counts that element's sites, in the structure's order.", "Our list of phases has no other structure of this formula, so none was compared.", "The moments on uranium are the spins alone, without the orbital moment, which opposes the spin and is usually as large or larger. The real moments on uranium, and their order, may be quite different, or they may vanish.", "Uranium has no stable isotope, so this crystal is radioactive.", "The formation energy isn't corrected for spin–orbit coupling.", "r²SCAN+U can choose the wrong magnetic order, or give one to a crystal that really has none."], "caution": "Some of these results are doubtful; see the notes after them.", "values": {"formation_energy_eV_per_atom": -3.207, "energy_above_hull_meV_per_atom": 0, "band_gap_eV": 0.0, "states_at_fermi_level_per_eV_per_atom": 0.02, "unenhanced_sommerfeld_coefficient_mJ_per_K2_per_mol_of_atoms": 0.05, "density_g_per_cm3": 6.82, "volume_Å3_per_atom": 13.05, "magnetic_order": "ferromagnetic", "kind_of_order_is_decided_in_this_method": false, "net_moment_μB_per_formula_unit": 2.0, "band_gap_with_spin_orbit_eV": 0.0, "states_at_fermi_level_with_spin_orbit_per_eV_per_atom": 0.04, "dimensions_of_bonding": 3, "is_polar": false, "nearest_neighbours_Å": {"Nb–O": 1.8, "U–O": 2.29}, "neighbours": {"U": "7 O (1 at 2.29 and 6 at 2.31 Å)", "Nb1": "6 O (5 at 1.80 to 1.99 and 1 at 2.49 Å) [NbO₆ octahedron, uneven bonds, angles 73 to 107°]", "Nb2": "7 O (6 at 1.97 to 2.11 and 1 at 2.39 Å) [distorted NbO₇ pentagonal bipyramid]", "O1": "1 Nb at 1.80 Å and 1 U at 2.29 Å", "O2 and O3": "3 Nb (2 at 1.97 to 1.99 and 1 at 2.39 to 2.49 Å, the nearest two 145 to 151° apart)", "O4": "2 Nb at 1.99 and 2.11 Å and 1 U at 2.31 Å", "O5": "1 Nb at 1.95 Å and 2 U at 2.31 Å"}, "shortest_distances_of_other_pairs_Å": {"Nb–Nb": 3.38, "U–Nb": 3.56, "U–U": 3.81}, "lowest_mixture_of_other_formulas": [{"formula": "Nb2O5", "space_group": "C2/c", "share_of_atoms": 0.7, "formation_energy_eV_per_atom": -2.995, "structure_is_from": "the Materials Project"}, {"formula": "UO2", "space_group": "Cmce", "share_of_atoms": 0.3, "formation_energy_eV_per_atom": -3.696, "structure_is_from": "our own calculations"}], "energy_above_that_mixture_meV_per_atom": -2}, "measured": ["Measured at an unlisted temperature: a = 3.801 Å, b = 21.170 Å and c = 6.440 Å (Busch and Gruehn, Zeitschrift für anorganische und allgemeine Chemie 620, 1066, 1994; COD 1535743). The relaxed volume is 0.8% larger. In the measured cell, the relaxed fractional coordinates put every atom within 0.04 Å of its measured place.", "Measured: volume 12.96 Å³/atom (diffraction)."], "structure": {"cell": {"a": 3.809, "b": 21.263, "c": 6.447}, "sites": [["U", "4c", 0, 0.1439, 0.25], ["Nb", "4c", 0, 0.336, 0.25], ["Nb", "4c", 0, 0.9763, 0.25], ["O", "4c", 0, 0.2514, 0.25], ["O", "4c", 0, 0.4529, 0.25], ["O", "4c", 0, 0.8639, 0.25], ["O", "8f", 0, 0.051, 0.0638], ["O", "8f", 0, 0.3472, 0.5506]], "relaxed_in": "r²SCAN+U (U = 1 eV on uranium)", "before_relaxation": {"source": "a measured one from the Crystallography Open Database", "space_group": "Cmcm", "cell": {"a": 3.801, "b": 21.17, "c": 6.44}, "sites": [["U", "4c", 0, 0.1437, 0.25], ["Nb", "4c", 0, 0.3367, 0.25], ["Nb", "4c", 0, 0.9767, 0.25], ["O", "4c", 0, 0.2529, 0.25], ["O", "4c", 0, 0.4535, 0.25], ["O", "4c", 0, 0.8645, 0.25], ["O", "8f", 0, 0.051, 0.0635], ["O", "8f", 0, 0.3476, 0.55]]}}, "notes_on_the_results": {"notes": ["The states at the Fermi level are averaged over about 0.1 eV. Its bands overlap so little that this average may be what gives it most of them, so they and the Sommerfeld coefficient are only rough.", "Another state ties with parallel spins, which are shown by convention.", "Through its 7 O, U shares edges with 2 U and 1 Nb, and corners with 7 Nb. Through its 6 O, Nb1 shares edges with 2 Nb, and corners with 5 U and 2 Nb (Nb–O–Nb 145°). Through its 7 O, Nb2 shares edges with 1 U and 4 Nb, and corners with 2 U and 2 Nb.", "The formation energy is relative to uranium's fitted energy, bcc Nb and O₂'s fitted energy.", "The relaxed crystal is itself among the listed phases, one from the Materials Project, and the Materials Project or the COD lists a sample in its space group.", "The magnetic order is undecided, since the lowest states are too close to rank with confidence.", "The gap depends on the order: in r²SCAN+U and on the same k-points, another state, with opposed spins and no net moment, has a gap of 0.35 eV.", "Occupations of the f shells' natural orbitals, out of 1 for each spin, with U = 1 eV on uranium: U, majority 0.99, 0.96, 0.14, 0.09, 0.06, 0.05, 0.04 and minority 0.11, 0.07, 0.05 × 2, 0.04 × 2, 0.02. These 5f orbitals are found without spin–orbit coupling, which would mix them, so the real states are combinations of them.", "The electrons with a U may settle in several states, and this is the lowest that a search found in this cell.", "Any gap is under 0.05 eV, as the valence and conduction bands touch or nearly do. They are at most 0.03 eV apart.", "With spin–orbit coupling any gap is at most 0.02 eV.", "The crystal comes out as a metal with its U, which suits insulators: a U favours moments, and an order of charges or orbitals that would open a gap can be missed."]}, "run_times": {"relaxation_and_ground_state": ["r²SCAN+U single point, 5 runs (20 atoms): from 17 s (20 k-points, spin-polarised, light settings) to 44 s (36 k-points, spin-polarised) on 4 vCPUs (AMD EPYC), summing to 2.6 min.", "r²SCAN+U single point, 19 runs (spin-polarised): from 17 s (20 atoms, 135 k-points, light settings) to 2.6 min (40 atoms, 180 k-points) on 16 vCPUs (AMD EPYC), summing to 12 min.", "r²SCAN+U search for the lowest filling of the orbitals, 2 runs (20 atoms, 15 k-points, spin-polarised, light settings): 20 to 31 s each on 4 vCPUs (AMD EPYC).", "r²SCAN+U relaxation (20 atoms, 144 k-points, spin-polarised, 9 steps): 2.7 min on 16 vCPUs (AMD EPYC).", "r²SCAN+U single point with band energies, 2 runs (20 atoms, 360 k-points, spin-polarised): 54 s (bands at 8 k-points) and 66 s (bands at 175 k-points) on 16 vCPUs (AMD EPYC).", "r²SCAN+U single point with density of states (20 atoms, 100 k-points, 800-point k-mesh for the density of states, spin-polarised): 55 s on 16 vCPUs (AMD EPYC).", "r²SCAN+U+SOC single point with density of states (20 atoms, 100 k-points, 800-point k-mesh for the density of states): 8.4 min on 16 vCPUs (AMD EPYC).", "r²SCAN+U+SOC single point with band energies (20 atoms, 100 k-points, bands at 12 k-points): 2.4 min on 16 vCPUs (AMD EPYC).", "Together these used 7.8 vCPU-hours."]}}